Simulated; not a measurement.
{"formula": "AgTaO3", "space_group": "Pnma", "property": "orbital make-up of the electronic states", "method": {"name": "r²SCAN, with Löwdin's projections of the states", "program": "our DFT code", "known_error": "In our tests on 61 crystals, our DFT code and VASP agreed within 0.05 eV on a centre and 1 point on a share nine times in ten, but another choice of orbitals often changes a share by 10 to 60% of itself, and typically moves a centre by 0.1 eV, or by 0.3 for an early metal's d and 0.7 for a metal's p."}, "notes": ["Our DFT code projects the states on free atoms' orbitals, made orthogonal by Löwdin's method, and our own script averages over energy, so counts and shares are approximate.", "A shell's centre is the mean energy of the middle 80% of its filled states, over all its element's atoms, and its marks are the means around their 10% and 90% points. Its count includes its share of the bonds, so a formally empty shell has one too.", "What a shell has below the lowest energy that is counted, as in the 2s bands of N, O and F, is left out, so its count can be short.", "Energies are from the valence-band top, and states are counted down to −12 eV. A shell may have gaps between its marks, so its centre is a mean and needn't be a level. Weight in a distant band can pull a mark far out, and the centre too.", "The shares of the highest filled and the lowest empty state are means over any states that are degenerate with them. Those within 0.3 eV can differ, since a flatter band nearby can outweigh that state.", "The rest of the states lies in shells that aren't named, such as most elements' outer s, or in no orbital, as between the atoms. Most metals' empty p shells aren't projected on, so their neighbours' counts and shares take in part of that weight.", "These states are calculated without spin–orbit coupling, which would split Ta 5d.", "The remaining notes are on the crystal's structure and ground state.", "r²SCAN puts Cu's and Ag's filled d levels too high, so such a compound's gap is typically 0.8 to 1.5 eV too narrow, and can close."], "values": {"filled_shells": {"Ag 4d": {"electrons_per_atom": 9.9, "centre_eV": -1.24, "lower_mark_eV": -3.1, "upper_mark_eV": -0.2}, "Ta 5d": {"electrons_per_atom": 2.3, "centre_eV": -4.58, "lower_mark_eV": -6.0, "upper_mark_eV": -1.9}, "O 2p": {"electrons_per_atom": 5.0, "centre_eV": -3.13, "lower_mark_eV": -5.6, "upper_mark_eV": -0.5}}, "shares_within_0.3_eV_of_the_valence_band_top_percent": {"Ag 4d": 53, "O 2p": 44, "Ta 5d": 1, "the rest": 1}, "shares_within_0.3_eV_of_the_conduction_band_bottom_percent": {"Ta 5d": 95, "O 2p": 3, "Ag 4d": 1, "the rest": 1}, "shares_of_the_highest_filled_state_percent": {"Ag 4d": 55, "O 2p": 44, "the rest": 1}, "shares_of_the_lowest_empty_state_percent": {"Ta 5d": 100}}, "structure": {"cell": {"a": 5.585, "b": 7.851, "c": 5.525}, "sites": [["Ag", "4c", 0.0078, 0.25, 0.4983], ["Ta", "4a", 0, 0, 0], ["O", "4c", 0.4925, 0.25, 0.5585], ["O", "8d", 0.2233, 0.5295, 0.7226]], "relaxed_in": "r²SCAN", "starting_structure": "a calculated one from the Open Quantum Materials Database"}, "ground_state": {"method": "r²SCAN", "program": "our DFT code", "energy_above_hull_meV_per_atom": 0, "magnetic_order": "none"}, "run_times": {"this_property": ["Our DFT code, r²SCAN single point with density of states (20 atoms, 100 k-points, 700-point k-mesh for the density of states): 26 s on 16 vCPUs (AMD EPYC)."]}}